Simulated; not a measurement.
{"formula": "AgGaSe2", "space_group": "I-42d", "property": "doping limits", "method": {"name": "r²SCAN supercells of the charged native defects, at one k-point, corrected for their size, and set against HSE06's band edges", "program": "VASP 6.6.1, with our DFT code for the band edges and the permittivity, and pydefect 0.10.1 for the correction", "known_error": "Where two crystals' limits differed by 0.75 eV or more, the one with the lower value had reached the higher measured carrier density in 26 of 26 p-type pairs, mostly against three oxides, and 36 of 47 n-type ones, and in wide gaps the limits can be too hopeful by 0.7 eV or more."}, "notes": ["The limits are from vacancies of Ag, Ga and Se; interstitial Ag, Ga and Se; the antisites Se on Ag, Se on Ga, Ag on Se, Ga on Se, Ga on Ag and Ag on Ga. Net charges are in brackets, with any spin. With its electrons paired, each is taken at its usual charges, or, if it has none, at growing charges of both signs, up to one that is too great for it, and beyond 4 only as far as its ions' full charges lead. Unpaired electrons are tried where one of those states has a level for them. A listed state needn't be the defect's stable one anywhere in the gap, and at a high charge may include carriers that the host traps beside it. The supercell has 48 atoms, and its images lie 11.0 Å apart. There, at one mean-value k-point, away from Γ, VASP relaxed 54 defect structures with PBEsol, and then, with r²SCAN, each defect's best at each charge that it held. A relaxation stops, often at its first step in the second functional, once it is predicted to gain under 4 meV more in the first or 8 meV in the second, and that gain is counted. One that runs out of steps may have up to 50 meV left. The size correction (after Kumagai and Oba) uses a static permittivity of 10.6.", "A limit is the Fermi level at which the first of these native defects costs nothing, and says nothing of whether a dopant dissolves or is shallow.", "The remaining notes are on the crystal's structure and ground state.", "r²SCAN puts Cu's and Ag's filled d levels too high, so such a compound's gap is typically 0.6 to 1.1 eV too narrow, and can close."], "structure": {"cell": {"a": 6.016, "c": 10.995}, "sites": [["Ag", "4a", 0, 0, 0], ["Ga", "4b", 0, 0, 0.5], ["Se", "8d", 0.2823, 0.25, 0.125]], "relaxed_in": "r²SCAN", "starting_structure": "a measured one from the Crystallography Open Database"}, "values": {"host_band_gap_eV": 1.4, "p_type_limit_above_valence_band_eV": -0.27, "n_type_limit_below_conduction_band_eV": 0.27, "growth_for_these_limits": "the best for each doping"}, "ground_state": {"method": "r²SCAN", "program": "our DFT code", "energy_above_hull_meV_per_atom": 0, "magnetic_order": "none"}, "notes_on_the_results": {"notes": ["Aligned by the mean electrostatic potential, HSE06's valence-band top lies 0.36 eV below r²SCAN's, and its conduction-band bottom 0.23 eV above r²SCAN's, whose gap is 0.81 eV with the supercell's settings. The chemical potentials are bounded by the crystal's competing phases, calculated in our DFT code with r²SCAN at 0 K. Any lower form of its own formula is ignored.", "p-type limit: −0.27 eV, counted from the valence-band top into the gap, and so inside the band. Only with the Fermi level there would Ga on Ag (2+) cost nothing. By HSE06's edges that is too near the edge to tell whether p-type doping is hindered. This is in the growth that favours p-type doping most, with chemical potentials, counted from the elements at 0 K, of −0.20 eV for Ag, −1.90 eV for Ga and −0.03 eV for Se, in equilibrium with solid Ag₉GaSe₆ from the Materials Project and solid AgSe₂ (structure by analogy). The limit depends on how stable solid AgSe₂ really is, for which only a predicted structure was used.", "In that growth, with the Fermi level at the valence-band top, the formation energies, in the order in which the donors would pin it, are 0.54 eV for Ga on Ag (2+), 0.54 eV for interstitial Ag (+), 2.17 eV for interstitial Ga (3+), 1.52 eV for the Se vacancy (2+), 2.43 eV for Ag on Se (3+), 1.15 eV for Se on Ag (+), 1.15 eV for Se on Ga (+), 3.58 eV for Ga on Se (3+), 2.44 eV for interstitial Ga (2+, spin 1/2), 1.51 eV for Ga on Ag (+, spin 1/2), 3.31 eV for Ag on Se (2+, spin 1/2), 4.10 eV for Ga on Se (2+, spin 1/2), 2.07 eV for Ag on Se (+), 2.68 eV for the Se vacancy (+, spin 1/2), 2.82 eV for interstitial Ga (+) and 3.67 eV for Ga on Se (+). Where a defect costs more at a greater charge, by these energies it never takes that charge with the Fermi level in the gap. Ga on Ag (2+) has 4 Se at 2.48 Å, where Ag had 4 Se at 2.65 Å.", "n-type limit: 0.27 eV, counted from the conduction-band bottom into the gap. With the Fermi level there, the Ag vacancy (−) costs nothing. By HSE06's edges that is too near the edge to tell whether n-type doping is hindered. This is in the growth that favours n-type doping most, with chemical potentials, counted from the elements at 0 K, of 0.00 eV for Ag, −1.31 eV for Ga and −0.43 eV for Se, in equilibrium with elemental Ag and solid Ag₉GaSe₆ from the Materials Project.", "In that growth, with the Fermi level at the conduction-band bottom, the formation energies, in the order in which the acceptors would pin it, are −0.27 eV for the Ag vacancy (−), 0.21 eV for Ag on Ga (2−), 0.78 eV for the Ga vacancy (3−), 0.96 eV for the Ga vacancy (2−, spin 1/2), 0.56 eV for Ag on Ga (−, spin 1/2), 2.12 eV for the Se vacancy (2−), 4.50 eV for Ag on Se (3−), 3.17 eV for interstitial Se (2−), 3.38 eV for Ag on Se (2−, spin 1/2), 5.10 eV for Ga on Se (3−), 1.93 eV for the Se vacancy (−, spin 1/2), 4.06 eV for Ga on Se (2−, spin 1/2), 2.49 eV for Ag on Se (−), 2.88 eV for interstitial Se (−, spin 1/2) and 3.38 eV for Ga on Se (−). Where a defect costs more at a greater charge, by these energies it never takes that charge with the Fermi level in the gap. Around the Ag vacancy (−), its 4 nearest Se (at first 2.65 Å away) move about 0.15 Å inwards.", "Se on Ag (3+), Se on Ag (2+), Se on Ga (3+), Se on Ga (2+), Ga on Se (5+) and Ga on Se (4+) are left out, since each doesn't hold that charge here, and takes electrons from the valence band or from distant atoms. Whether a defect holds a charge was tested only in PBEsol or r²SCAN, so a state that is left out might be held with the Fermi level between r²SCAN's band edge and HSE06's. The p-type limit lies beyond r²SCAN's own band edge, so such a state could pin the Fermi level sooner. A hole or an electron in a wide orbital that is made of a band's own states is taken to move with that band's edge from r²SCAN to HSE06. The formation energies above include that change, which is 0.36 eV for Ga on Se (2+, spin 1/2), 0.45 eV for Ag on Se (3−) and 0.23 eV for Ag on Se (2−, spin 1/2)."]}, "run_times": {"this_property": ["Our DFT code, r²SCAN single point (8 atoms, 75 k-points): 5 s on 4 vCPUs (Intel Xeon 6975P-C).", "Our DFT code, HSE06 single point with band energies (8 atoms, 75 k-points, bands at 2 k-points): 47 s on 16 vCPUs (AMD EPYC).", "Our DFT code, r²SCAN single point with band energies (8 atoms, 5×5×5 k-mesh, bands at 4 k-points): 12 s on 4 vCPUs (AMD EPYC).", "Our DFT code, r²SCAN DFPT Γ-point phonons, permittivity and Born charges with their ground state (8 atoms, 5×5×5 k-mesh, 5×5×5 k-mesh for the density and further k-points of its own for the field's response): 45 s on 16 vCPUs (AMD EPYC).", "pydefect, finite-size charge corrections, 86 runs: 1 to 3 s each on 4 vCPUs, summing to 3.0 min.", "Its runs, timed or not, include those on the perfect crystal, and any on an element, but not those behind its hull of competing phases."]}}